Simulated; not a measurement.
{"formula": "Na3AcO3", "space_group": "Pm-3m", "property": "orbital make-up of the electronic states", "method": {"name": "r²SCAN, with Löwdin's projections of the states", "program": "our DFT code", "known_error": "In our tests on 61 crystals, our DFT code and VASP agreed within 0.05 eV on a centre and 1 point on a share nine times in ten, but another choice of orbitals often changes a share by 10 to 60% of itself, and typically moves a centre by 0.1 eV, or by 0.3 for an early metal's d and 0.7 for a metal's p."}, "notes": ["Our DFT code projects the states on free atoms' orbitals, made orthogonal by Löwdin's method, and our own script averages over energy, so counts and shares are approximate.", "A shell's centre is the mean energy of the middle 80% of its filled states, over all its element's atoms, and its marks are the means around their 10% and 90% points. Its count includes its share of the bonds, so a formally empty shell has one too.", "What a shell has below the lowest energy that is counted, as in the 2s bands of N, O and F, is left out, so its count can be short.", "Energies are from the valence-band top, and states are counted down to −12 eV. A shell may have gaps between its marks, so its centre is a mean and needn't be a level. Weight in a distant band can pull a mark far out, and the centre too.", "The shares of the highest filled and the lowest empty state are means over any states that are degenerate with them. Those within 0.3 eV can differ, since a flatter band nearby can outweigh that state.", "The d shell of Ac is wide enough to take in part of the neighbours' states, so its weight in the filled states can be too high.", "The f shell of Ac is empty in the free atom, so its count is mixed in from other states, and its weight in the filled states depends much on the projection.", "The values leave out spin–orbit coupling.", "The remaining notes are on the crystal's structure and ground state.", "With spin–orbit coupling a gap in r²SCAN is usually too narrow, so it needn't be nearer the real one than the gap without."], "caution": "Some of these results are doubtful; see the notes after them.", "structure": {"cell": {"a": 4.994}, "sites": [["Na", "3c", 0, 0.5, 0.5], ["Ac", "1a", 0, 0, 0], ["O", "3d", 0.5, 0, 0]], "relaxed_in": "r²SCAN", "starting_structure": "a calculated one from the Alexandria database"}, "values": {"filled_shells": {"Ac 6d": {"electrons_per_atom": 1.4, "centre_eV": -2.15, "lower_mark_eV": -2.7, "upper_mark_eV": -1.3}, "Ac 5f": {"electrons_per_atom": 0.6, "centre_eV": -1.5, "lower_mark_eV": -2.9, "upper_mark_eV": -0.3}, "O 2p": {"electrons_per_atom": 5.0, "centre_eV": -1.53, "lower_mark_eV": -2.4, "upper_mark_eV": -0.5}}, "shares_within_0.3_eV_of_the_valence_band_top_percent": {"O 2p": 84, "Ac 5f": 5, "Ac 6d": 1, "the rest": 11}, "shares_within_0.3_eV_of_the_conduction_band_bottom_percent": {"O 2p": 6, "the rest": 94}, "shares_of_the_highest_filled_state_percent": {"O 2p": 85, "Ac 5f": 4, "the rest": 11}, "shares_of_the_lowest_empty_state_percent": {"the rest": 100}}, "ground_state": {"method": "r²SCAN", "program": "our DFT code", "energy_above_hull_meV_per_atom": 41, "magnetic_order": "none"}, "notes_on_the_results": {"notes": ["The rest of the states lies in shells that aren't named, such as most elements' outer s, or in no orbital, as between the atoms. At the conduction-band bottom it is so large that the named shells are a poor description. Most metals' empty p shells aren't projected on, so their neighbours' counts and shares take in part of that weight.", "The remaining notes are on the crystal's structure and ground state.", "At its size, the gap in r²SCAN is typically 20 to 40% too narrow, by our tests, and can be under half the real one."]}, "run_times": {"this_property": ["Our DFT code, r²SCAN single point with density of states (7 atoms, 6×6×6 k-mesh, 11×11×11 k-mesh for the density of states): 14 s on 4 vCPUs (Intel Xeon)."]}}